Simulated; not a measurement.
{"property": "capture of carriers at a defect's level", "host": "monoclinic ZrO₂", "formula": "ZrO2", "space_group": "P2_1/c", "defect": "Ru on a site of Zr", "symbol": "Ru_Zr", "level": "(-2/-3)", "series": ["Capture at the levels of Ru_Zr in monoclinic ZrO₂", "Capture at the (-2/-3) level of Ru_Zr in monoclinic ZrO₂, alone and with a neighbouring defect", "Capture at the (-2/-3) level of defects on a site of Zr in monoclinic ZrO₂", "Capture at the (-2/-3) level of Ru on a cation's site, in several hosts"], "method": "Every value is calculated by DFT, and not measured, in our plane-wave PAW DFT code. Each is under its method's name: the screened hybrid HSE06; DD-r²SCAN, which is r²SCAN with a share of 1/ε∞ = 0.206 of unscreened exact exchange; the middle-range hybrid HISS; or plain r²SCAN, whose gap is too narrow. The cell has 144 sites, on r²SCAN's lattice, with one mean-value k-point and smooth cutoffs centred on 510 eV (HSE06 and HISS) and 540 eV (DD-r²SCAN and r²SCAN). Each charge's start came from a search of many sites, shapes and spins in r²SCAN and HSE06. HSE06 relaxed those starts. To find two states that a downhill path joins, one charge's structure is then given the other charge and relaxed. Each method relaxed both states at those spins, and followed each along the line through the minima, with closed shells kept unpolarised. Lower electronic states were searched for at both minima's structures, and not at the other points. The points take a looser SCF tolerance than the default, which moved a test's energy by under 0.2 meV. Where the carrier leaves its orbital on the defect, the difference of the two curves is extended as a straight line. Levels have Kumagai and Oba's correction (Phys. Rev. B 89, 195205), and count from that method's own band edges. The ions beyond the cell are added, as a second vibration that a point charge displaces, to the relaxation energies, Huang–Rhys factors, light, barriers and cross-sections. Cross-sections follow Alkauskas, Yan and Van de Walle (Phys. Rev. B 90, 075202), on each method's anharmonic curves. All take HSE06's electron–phonon coupling with the bands within 26 meV of the edge, uncorrected for the cell's charge, and a point charge's Sommerfeld factor at HSE06's harmonic mean mass. That analysis is by our own code. There is no spin–orbit coupling, dispersion term, vibrational entropy or narrowing of the gap by vibrations.", "lab_check": {"result": "This kind missed most of the marks that were set before it was compared with measurements. Only its levels passed. The figures are HSE06's, mostly for Si, Ge and GaN, and no gate oxide or silicon nitride was checked.", "levels": "Passed in HSE06 and DD-r²SCAN, and missed in the other two. 55 of 57 were found, and missed by 0.13 eV on average (10% of the gap), and by up to 0.67. DD-r²SCAN's missed by 0.13, HISS's by 0.18 and r²SCAN's by 0.28. Differences within a host missed by 0.14 eV, which is 90% of their mean size, though those over 0.2 eV had the right sign in 93% of pairs. The only three in oxides (Ga₂O₃ and ZnO) were all about 0.4 eV too shallow (34 to 71% of their depth). HSE06's gaps of GaN and AlN are 8% too narrow, and the other hybrids' 5 to 16% too wide. Oxides' gaps may be further off.", "relaxation_energies": "Missed. 20 were too large by 0.17 eV on average (53% of the measured mean), as an offset and not a factor, and the other hybrids' were larger still. In GaN about 0.07 eV of that comes from how the measured ones are defined. Changes within a host were good to 28%, and those over 0.1 eV had the right sign in 96% of pairs. Ten phonon energies were 37% too low, largely as they leave out the ions beyond the cell.", "light": "Missed. All 16 energies were too low, by 0.45 eV on average (17%; DD-r²SCAN's missed by 12% and HISS's by 11%) and by up to 1.3 in ZnO, though changes over 0.2 eV within a host all had the right sign. Ten widths in GaN were within 11% on average, but their order was unreliable.", "cross_sections": "Missed badly. 30 of 44 got a value. The 16 that release under three times their relaxation energy were off by a median factor of 10, and by up to 10⁵. The other 14 were off by a median factor of about 6,000, and by up to 10¹⁰ or more, nearly all too low, as were all 7 at attractive centres.", "barriers": "Missed. The cross-sections' own had a value for only 11, which missed by 0.02 eV on average, or as much as their size. Of the 16 classical barriers on the curves, 8 were under 0.1 eV, and the rest were 0.12 to 2.3 eV. So a high barrier or a small cross-section here doesn't show that the real capture is slow."}, "known_error": "A random sample, of 69 levels of 25 defects, was repeated in HSE06 in a cell about twice as large, at one k-point. In gaps over 2 eV the levels moved by 0.3% of the gap on average, the relaxation energies by 1.5% of their mean and the barriers by 5% of theirs. In narrower gaps those were 1.3%, 7% and 27%, the last mostly in a few cases. Cross-sections typically moved under twofold, but at worst by over 10⁵ (in Ge). By the later, fuller set of those repeats, about one in nine distances between the minima, and one in seven Huang–Rhys factors, moved by 10% or more. Searching 26 crossings in all coordinates changed their barriers by about 20% of their mean, and lowered 5 by over 0.1 eV. In a small cell, VASP's HSE06 repeated 172 sums of the two relaxation energies to 0.3% of their mean in the wider gaps, and to 0.5% in the narrower. In one more it ended in another electronic state, and was 55% higher. A barrier that rests on an extended curve is rough. Searching 47 defects again, with three times the random moves, found a state that was over 0.1 eV lower at 5 of their 154 stable charges (3%), all in oxides.", "definitions": "Q is the mass-weighted distance along the straight line from the higher charge's minimum (x = 0) to the lower's (x = 1). A charge's relaxation energy is its energy at the other's structure above its own minimum. Its phonon energy is from the cell's curvature along Q about that minimum, and its Huang–Rhys factor counts the phonons in its relaxation. A barrier on the curves is the least classical energy at which the two states meet, with the carrier at its band's edge. Tunnelling or a crossing off the line can make a real activation energy far lower, and a repulsive centre's field adds to it. Marcus's is (released − λ)²/4λ, for the mean relaxation energy λ, where the two are within twofold. A capture is inverted if it releases more than the final charge's relaxation energy. Light's energies are vertical ones, between the level and that band's edge. They're given where they lie in the gap and both charges keep the carrier on the defect, and don't show that it glows. A width is at half height, for a Gaussian. It takes one vibration along the line for all those in the cell, and so is narrower than they would give wherever soft and stiff ones both take part. A cross-section is for direct capture by many phonons alone, into one final structure, and is the coefficient over √(3kT/m), with the density-of-states mass. It leaves out capture through excited or hydrogen-like states, other vibrations, Auger capture and light, so a real one can be far larger. The carrier is taken to be in its band, though many oxides trap holes by themselves. A host's atom between the sites, with an empty site beside it, has sometimes just swung aside by about 1 Å, with its bonds whole. A small v is a vacancy.", "notes_with_values_in_HSE06_unless_they_name_another_method": ["In this host HSE06 traps a hole with no defect, about 0.18 eV from its band's edge. So a defect binds one only by as much as its level is deeper than that.", "Some of these results are doubtful; see the notes after them."], "band_gap_eV": {"HSE06": 5.29, "DD-r²SCAN": 6.01, "HISS": 6.14, "r²SCAN": 4.15}, "level_above_valence_band_eV": {"HSE06": 4.93, "DD-r²SCAN": 5.37, "HISS": 5.87, "r²SCAN": 4.18}, "distance_between_the_minima_u½Å": {"HSE06": 10.73, "DD-r²SCAN": 10.51, "HISS": 10.56, "r²SCAN": 10.25}, "longest_move_of_an_atom_Å": {"HSE06": 1.0, "DD-r²SCAN": 0.98, "HISS": 0.99, "r²SCAN": 0.95}, "part_of_each_relaxation_energy_from_ions_beyond_the_cell_eV": 0.27, "states": [{"charge": -2, "net_spin_μB": 0, "structure_in_HSE06": "One Ru lies 0.35 Å from a 7-fold site of Zr, with 6 O at 2.04 to 2.36 Å.", "relaxation_energy_eV": {"HSE06": 2.33, "DD-r²SCAN": 2.45, "HISS": 2.62, "r²SCAN": 2.17}, "phonon_energy_meV": {"HSE06": 27, "DD-r²SCAN": 27, "HISS": 27, "r²SCAN": 26}, "Huang_Rhys_factor": {"HSE06": 80.0, "DD-r²SCAN": 84.0, "HISS": 89.0, "r²SCAN": 75.0}}, {"charge": -3, "net_spin_μB": 1, "structure_in_HSE06": "One Ru lies 0.89 Å from a 7-fold site of Zr, with 4 O at 1.99 to 2.13 Å and 2 Zr at 2.68 to 2.79 Å.", "relaxation_is_a_rough_one_from_an_extended_curve_in": "HSE06, DD-r²SCAN, HISS and r²SCAN", "relaxation_energy_eV": {"HSE06": 2.12, "DD-r²SCAN": 2.14, "HISS": 2.22, "r²SCAN": 2.03}, "phonon_energy_meV": {"HSE06": 24, "DD-r²SCAN": 24, "HISS": 24, "r²SCAN": 24}, "Huang_Rhys_factor": {"HSE06": 80.0, "DD-r²SCAN": 80.0, "HISS": 84.0, "r²SCAN": 77.0}}], "electron_capture": {"reaction": "Ru_Zr(-2) + e⁻ → Ru_Zr(-3)", "centre": "repulsive", "energy_released_eV": {"HSE06": 0.36, "DD-r²SCAN": 0.64, "HISS": 0.27, "r²SCAN": -0.02}, "barrier_rests_on_an_extended_curve_in": "DD-r²SCAN", "Marcus's_barrier_eV": {"HSE06": 0.39, "DD-r²SCAN": 0.3, "HISS": 0.48, "r²SCAN": 0.54}, "absorbed_light_that_frees_the_carrier_eV": {"HSE06": 2.69, "DD-r²SCAN": 3.09, "HISS": 2.89, "r²SCAN": 2.15}, "direct_multiphonon_cross_section_at_300_K_cm²": {"HSE06": "under 1e-24", "DD-r²SCAN": "under 1e-24", "HISS": "under 1e-24", "r²SCAN": "under 1e-24"}, "in_HSE06": {"coupling_eV_per_u½Å": 0.0077, "coupling_taken_at": "Ru_Zr(-3)", "Sommerfeld_factor_at_300_K": 0.00028}}, "hole_capture": {"reaction": "Ru_Zr(-3) + h⁺ → Ru_Zr(-2)", "centre": "attractive", "energy_released_eV": {"HSE06": 4.93, "DD-r²SCAN": 5.37, "HISS": 5.87, "r²SCAN": 4.18}, "barrier_on_the_curves_eV": {"HSE06": "not found, as too few points count", "DD-r²SCAN": "not found, as too few points count", "HISS": "not found, as too few points count"}, "Marcus's_barrier_eV": {"HSE06": 0.82, "DD-r²SCAN": 1.03, "HISS": 1.22, "r²SCAN": 0.51}, "emitted_light_eV": {"HSE06": 2.6, "DD-r²SCAN": 2.92, "HISS": 3.24, "r²SCAN": 2.01}, "its_width_at_0_K_eV": {"HSE06": 0.43, "DD-r²SCAN": 0.45, "HISS": 0.44, "r²SCAN": 0.44}, "doubts_on_the_cross_section": "An attractive centre often captures much faster through its hydrogen-like states.", "direct_multiphonon_cross_section_at_300_K_cm²": {"r²SCAN": "under 1e-24"}, "in_HSE06": {"coupling_eV_per_u½Å": 0.0086, "coupling_taken_at": "Ru_Zr(-3)", "Sommerfeld_factor_at_300_K": 39.0}}, "agreement_between_methods": {"the_level_lies": {"in the gap's upper half": "HSE06, DD-r²SCAN and HISS", "outside the gap": "r²SCAN"}, "the_electron's_capture_is": {"not inverted": "HSE06, DD-r²SCAN, HISS and r²SCAN"}, "the_hole's_capture_is": {"inverted": "HSE06, DD-r²SCAN, HISS and r²SCAN"}, "range_of_λ_among_the_hybrids_as_percent_of_its_mean": 8}, "atoms_in_HSE06": {"orbital_that_takes_the_carrier": "By Löwdin's projections at x = 0.44 and one k-point, which can make like atoms differ, it has 71% on Ru1 (mostly d), and 1% on the half of the atoms that is furthest from the defect.", "bonds_and_near_distances_that_change_most_Å_from_-2_to_-3": ["Zr2–Ru1 3.584 → 2.680", "O1–Ru1 2.038 → 2.891", "O3–Ru1 2.155 → 2.990", "O7–Ru1 2.903 → 2.129", "O6–Ru1 2.361 → 3.064", "Zr1–Ru1 3.286 → 2.787"], "columns": "atom | place at x = 0, in Å from the defect's middle | move to x = 1, in Å | moments at x = 0 and 1, in μB | Bader charges likewise", "nearest_atoms": ["Ru1 | 0.00 0.00 0.00 | 0.28 -0.94 0.17 | 0.00 0.90 | 1.20 0.79", "O1 | -1.74 1.06 0.04 | 0.00 0.05 -0.08 | 0.00 0.00 | -1.25 -1.25", "O2 | -0.72 -0.85 -1.72 | 0.05 0.06 0.07 | 0.00 0.00 | -1.25 -1.26", "O3 | 1.19 1.53 -0.95 | 0.15 0.07 -0.04 | 0.00 0.02 | -1.33 -1.34", "O4 | -1.06 -1.59 1.02 | -0.25 0.04 0.18 | 0.00 0.05 | -1.27 -1.25", "O5 | 1.73 -1.24 -0.70 | 0.27 -0.07 -0.20 | 0.00 0.03 | -1.35 -1.31", "O6 | 0.78 1.36 1.77 | 0.07 0.18 0.10 | 0.00 0.00 | -1.34 -1.33", "O7 | 1.40 -1.33 2.17 | -0.14 0.13 -0.12 | 0.00 0.00 | -1.34 -1.33", "Zr1 | 0.53 -2.29 -2.30 | 0.01 0.03 0.03 | 0.00 -0.02 | 2.71 2.62", "Zr2 | 2.28 -2.66 0.75 | -0.02 0.00 -0.03 | 0.00 -0.02 | 2.73 2.59"]}, "curves_in_HSE06": {"columns": "x | Q in u½Å | the cell's energy in eV above its own minimum, of Ru_Zr(-2) | of Ru_Zr(-3). Brackets mark a point that the curve leaves out, as one charge's electrons are changing their state there or before it, and a dash one that wasn't obtained.", "points": ["-0.44 | -4.75 | 2.588 | (3.259)", "-0.33 | -3.55 | 1.406 | (2.087)", "-0.22 | -2.41 | 0.619 | (1.307)", "-0.13 | -1.39 | 0.192 | (0.887)", "0.00 | 0.00 | 0.000 | (0.702)", "0.11 | 1.19 | 0.111 | (0.820)", "0.22 | 2.38 | 0.379 | (1.093)", "0.33 | 3.58 | 0.697 | 1.395", "0.44 | 4.77 | 0.978 | 1.244", "0.56 | 5.96 | 1.183 | 0.973", "0.67 | 7.16 | 1.336 | 0.644", "0.78 | 8.35 | 1.493 | 0.327", "0.89 | 9.54 | 1.720 | 0.091", "1.00 | 10.73 | 2.063 | 0.000", "1.14 | 12.25 | 2.706 | 0.178", "1.26 | 13.48 | 3.472 | 0.623", "1.37 | 14.75 | (4.536) | 1.415", "1.50 | 16.06 | – | 2.601"]}, "host_crystal": {"primitive_cell_Å": ["5.1534 0.0000 -0.0098", "0.0000 5.2249 0.0000", "-0.8617 0.0000 5.2606"], "supercell_matrix": [[-1, -2, -1], [1, -2, 1], [-2, 1, 1]], "nearest_image_Å": 12.5, "means_over_directions_in_r²SCAN": {"optical_permittivity": 4.86, "static_permittivity": 20.1, "mean_longitudinal_optical_phonon_meV": 87}, "masses_of_one_band_and_valley_in_HSE06": {"electron": {"density_of_states": 3.1, "harmonic_mean": 1.4}, "hole": {"density_of_states": 3.3, "harmonic_mean": 2.6}}}, "notes_on_the_results": {"notes_with_values_in_HSE06_unless_they_name_another_method": ["At the other charge's structure Ru_Zr(-2) has a lower electronic state than the one whose values are given: by 0.71 eV in HSE06 (net spin 2 μB), 0.82 eV in DD-r²SCAN (net spin 2 μB), 0.73 eV in HISS (net spin 2 μB) and 0.64 eV in r²SCAN (net spin 2 μB).", "Ru_Zr(-3) is never the lowest charge (a negative U), by at least 0.03 eV: -2 and -4 are equal at 4.90 eV from the valence band's edge.", "In HSE06, DD-r²SCAN, HISS and r²SCAN an atom moves by over 0.6 Å, so one straight vibration describes the change only roughly.", "In r²SCAN the level lies outside the gap, so one of the two charges would give up its carrier to a band."]}, "run_times": ["HSE06 relaxation and search for lower electronic states in our DFT code, 3 runs (144 atoms): 34 to 57 s each on one H200.", "HSE06 in our DFT code: both charges' relaxations, the points of both curves, and the searches for lower electronic states (144 atoms): 278 s on one H200.", "HSE06 relaxation of the perfect supercell, and band edges in the primitive cell, in our DFT code (144 atoms): 16 s on one H200.", "HSE06 electron–phonon couplings with the band edges in our DFT code (144 atoms): 96 s on one H200.", "DD-r²SCAN in our DFT code: both charges' relaxations, the points of both curves, and the searches for lower electronic states (144 atoms): 464 s on one H200.", "DD-r²SCAN relaxation of the perfect supercell, and band edges in the primitive cell, in our DFT code (144 atoms): 24 s on one H200.", "HISS in our DFT code: both charges' relaxations, the points of both curves, and the searches for lower electronic states (144 atoms): 414 s on one H200.", "HISS relaxation of the perfect supercell, and band edges in the primitive cell, in our DFT code (144 atoms): 33 s on one H200.", "r²SCAN in our DFT code: both charges' relaxations, the points of both curves, and the searches for lower electronic states (144 atoms): 1,086 s on 32 vCPUs (Intel Xeon).", "r²SCAN relaxation of the perfect supercell, and band edges in the primitive cell, in our DFT code (144 atoms): 12 s on 32 vCPUs (AMD EPYC)."]}